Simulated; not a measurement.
{"formula": "CaAg2F6", "space_group": "P-1", "property": "electric field gradients and quadrupole couplings", "method": {"name": "r²SCAN+rVV10", "program": "dft", "known_error": "In our tests on 74 crystals, none a known magnet or with a U, 83 quadrupole couplings lay typically 10% from the measured ones, but small ones can be far off, and in four salts with nearly degenerate d orbitals Fe's Mössbauer splittings were mostly 1.6 to 3 times too large."}, "notes": ["The gradients are for atoms at rest. Vzz is the tensor's principal value of largest size. A coupling is the size of eQVzz/h, for the isotope's tabulated quadrupole moment Q (Stone, IAEA, INDC(NDS)-0833, 2021). A site's number counts its element's sites in the structure's order.", "The gradients are those of the magnetic state, whose order, uneven filling of the orbitals or slight distortion can give a site a gradient or an asymmetry that the structure's symmetry forbids. Where it makes a site's atoms differ, the largest is given. An NQR line leaves out the hyperfine field of that order, which would split it.", "The remaining notes are on the crystal's structure and ground state.", "A non-collinear magnetic order, of which none was calculated, may be lower.", "Without a U, the gap in r²SCAN+rVV10 of a compound with moments on an open d shell can be several times too narrow.", "r²SCAN+rVV10 can choose the wrong magnetic order, or give one to a crystal that really has none."], "caution": "Some of these results are doubtful; see the notes after them.", "structure": {"cell": {"a": 3.901, "b": 5.446, "c": 6.263, "alpha": 105.08, "beta": 105.42, "gamma": 97.68}, "sites": [["Ag", "2i", 0.3488, 0.3353, 0.6681], ["Ca", "1a", 0, 0, 0], ["F", "2i", 0.1332, 0.8844, 0.3377], ["F", "2i", 0.1941, 0.3868, 0.3277], ["F", "2i", 0.4683, 0.7577, 0.0144]], "relaxed_in": "r²SCAN+rVV10", "starting_structure": "a calculated one from the Alexandria database"}, "values": {"sites": {"Ag": {"Vzz_1e21_V_per_m2": -18.2, "asymmetry": 0.4}, "Ca": {"Vzz_1e21_V_per_m2": -1.33, "asymmetry": 0.81, "Vzz_axis": "at 14° to its shortest bond (to F)", "isotope": "43Ca", "quadrupole_coupling_size_MHz": 1.31, "highest_NQR_line_MHz": 0.262}, "F1": {"Vzz_1e21_V_per_m2": 11.3, "asymmetry": 0.14}, "F2": {"Vzz_1e21_V_per_m2": 8.96, "asymmetry": 0.72}, "F3": {"Vzz_1e21_V_per_m2": 8.12, "asymmetry": 0.08}}}, "ground_state": {"method": "r²SCAN+rVV10", "program": "dft", "energy_above_hull_meV_per_atom": 52, "magnetic_order": "antiferromagnetic"}, "notes_on_the_results": {"notes": ["Where the asymmetry is near 1, Vzz's sign and axis say little.", "The remaining notes are on the crystal's structure and ground state.", "The crystal's relaxation began in space group C2/m with 9 atoms in the primitive cell, and didn't keep that symmetry."]}, "run_times": {"this_property": ["r²SCAN+rVV10 single point with electric field gradients (18 atoms, 180 k-points, spin-polarised): 3.7 min on 4 vCPUs (Intel Xeon)."]}}